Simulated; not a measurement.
{"fragment": "SiH3SiHSiH3", "formula": "Si3H7", "covered_by": "CH2CHCH2*, 2 in the cell, or 1.7 a nm²", "face": "NiSi(111)", "about": "Part of a network of reactions for the thermal atomic layer deposition of NiSi on itself. The slab was cut from the crystal at rev-vdW-DF2's lattice (a = 5.156, b = 3.364, c = 5.600 Å), and is 8.2 Å thick, with its lowest 57% of atoms held and Ni and Si outermost. In rev-vdW-DF2 it had the lowest surface energy, by only 1 to 3%, of 39 endings of 9 low-index faces that aren't polar, each in its smallest cell, at chemical potentials midway between those of the film's equilibria with its two neighbouring solids. In rev-vdW-DF2's tests of this slab with Cl, CO and an adatom, a finer k-mesh than the energies' moved an energy of adsorption by up to 0.01 eV (0.8%), a wider cell (where the site was the same) by 0.009 eV (0.7%), and more held layers by 0.03 eV (2.3%), where the percentages are of those energies' mean size.", "method": "Plane-wave PAW DFT in our DFT code. rev-vdW-DF2 made the structures and vibrations, from starts that learned potentials proposed, and r²SCAN+rVV10, optB88-vdW and RPBE are single points on those structures. optB88-vdW is close kin to rev-vdW-DF2, so their agreement shows little. RPBE has no dispersion, so it binds large fragments too weakly, to the slab and to each other. A star marks what is adsorbed. Energies are electronic, with no zero-point energy unless they say so. PET-MAD ran with D3 dispersion. The slab is Ni42Si48, with its lowest 51 atoms held, in a cell of 1.16 nm² by 27.5 Å, with a dipole correction. Its k-mesh is 2×2 shifted for structures and 3×3 shifted for energies, which are extrapolated from a Gaussian smearing of 0.2 eV. Each energy had a search for lower electronic states. rev-vdW-DF2's also tested for a magnet, and the other methods have spin only where it found one. In a bond or a structure the slab's atoms are marked (s) and the layer's (l), and z is from the slab's highest atom under the layer alone. Atoms count as bonded within 1.22 times the sum of their covalent radii plus 0.1 Å, and hollows of different stacking aren't told apart. Wavenumbers are with the slab held still, so by the reduced mass the stretch of a bond to one of its atoms is too low, by up to about half where that atom is much the lighter. The layer is held still too, so the stretch of a heavy atom's bond to one of its light atoms can be several times too low. The layer's copies are spectators, and whatever the equation names is added to them. Every structure has that same count, which stay whole on the slab but are arranged anew, and its energy is taken against the layer alone, as its own search arranged it, which needn't be the lowest way. What is added can squeeze the spectators into the rest of a small cell, which can cost more than on a wide face at this coverage. Only a metal atom that is added, bare or in a complex, may bond to spectators, and not if one of its ligands is their like. Any other bond to one counts as another species, and so as another step. Whether such a layer would form, or last at a process's temperature, isn't tested here.", "the_layer_alone_in_rev-vdW-DF2": {"copies_by_their_bonds": {"C to 1 Si (×3)": 2}}, "known_errors": ["Against 9 binding energies of H, O and small molecules on Ru, Rh and Ir, derived from measurements, the mean absolute error was 0.33 eV (29% of the mean size) in rev-vdW-DF2, 0.49 (43%) in r²SCAN+rVV10, 0.33 (29%) in optB88-vdW and 0.29 (25%) in RPBE. In rev-vdW-DF2, all of them were too strong. RPBE's error is mostly that of NH₃ and two alkanes, which it binds too weakly or not at all. In rev-vdW-DF2, 7 differences between them of over 0.2 eV (0.61 on average) were 25% off, and 100% had the right sign. So rev-vdW-DF2 missed our pass mark (0.2 eV and 25%, with differences under 50% off and 85% right in sign). Trends between faces are barely tested. No measured case had a halogen, a precursor or a large ligand, or was on Mo or a compound.", "That check is of clean faces. Among spectators only two values were checked, water's binding among O on Ru and CO's barrier to burning among O on Rh (with 0.44 of a layer, against the measured 0.5), and the mean absolute error was 0.18 eV (20% of the mean size) in rev-vdW-DF2, 0.33 (37%) in r²SCAN+rVV10, 0.18 (21%) in optB88-vdW and 0.27 (30%) in RPBE. These are too few for a pass.", "A lower arrangement may exist. A fragment that is no step's reactant has seldom had such a start.", "Of 161 random states and tops on covered faces, a search twice as long from another seed found one lower by over 0.1 eV for 29 (18%), by 1.12 eV at most, and only a higher one for 25. It found one for 1 of the 2 that had none.", "In 14 random cases with no spin in the narrower cells, VASP's r²SCAN+rVV10 gave the saddles' heights over their two ends within 0.008 eV of this program's on average (1.0% of their mean size), and 0.04 eV at worst."], "search": "The learned potential PET-MAD relaxed 62 starts, and then 32 changes to the lowest. Some were set aside, as it broke up (2 starts). Another learned potential relaxed the lowest again. DFT relaxed 4 of the proposed structures.", "reaction": "3 SiH4(g) → SiH3SiHSiH3* + 2.5 H2(g)", "its_energy_eV": {"covered": {"rev-vdW-DF2": -1.18, "r²SCAN+rVV10": -1.21, "optB88-vdW": -1.23, "RPBE": -0.17, "range": "1.06 eV, 112% of their mean size (0.05 eV without RPBE)", "signs": "agree"}, "clean": {"rev-vdW-DF2": -1.17, "r²SCAN+rVV10": -1.23, "optB88-vdW": -1.2, "RPBE": -0.31}}, "rise_from_the_clean_face_eV": {"rev-vdW-DF2": -0.01, "r²SCAN+rVV10": 0.01, "optB88-vdW": -0.03, "RPBE": 0.13, "range": "0.16 eV, of values near zero (0.04 eV without RPBE)", "signs": "too near zero to tell"}, "in_rev-vdW-DF2": {"bonded": "Si to 1 Si", "bonded_on_the_clean_face": "Si to 1 Si", "bonds_to_the_slab_Å": {"Si5–Si(s)": [2.37]}, "own_bonds_Å": {"Si1–H2": 1.5, "Si1–H3": 1.5, "Si1–H4": 1.5, "Si1–Si5": 2.36, "Si5–H6": 1.51, "Si5–Si7": 2.35, "Si7–H8": 1.5, "Si7–H9": 1.5, "Si7–H10": 1.5}, "bader_charge_e": -0.08, "bader_charges_e": {"Si1": 1.92, "Si5": 0.65, "Si7": 1.88}, "work_function_eV": {"the_layer_alone": 4.2, "with_it": 4.4}, "wavenumbers_cm-1": "42 47 67 90 112 115 159 175 240 402 409 420 475 482 536 631 661 827 852 895 907 912 918 2073 2116 2124 2127 2135 2140 2142", "to_the_nearest_spectators_Å": ["H10–H(l) 2.51", "Si7–H(l) 3.17"], "structure_Å": "Si1 0.00 0.00 3.26; H2 -0.30 0.24 4.71; H3 1.14 -0.96 3.17; H4 -1.21 -0.64 2.64; Si5 0.61 2.07 2.31; H6 -0.46 3.07 2.63; Si7 2.53 2.64 3.54; H8 3.57 1.58 3.31; H9 2.25 2.70 5.00; H10 3.11 3.95 3.12; Si(s) 1.20 2.15 0.02; H(l) 1.47 5.69 2.34; H(l) 5.15 2.31 1.78"}, "run_times": ["a search for a fragment's layers with the learned potential PET-MAD (154 atoms): 4,420 s on 16 vCPUs (AMD EPYC).", "anneals by molecular dynamics, and relaxations with a learned potential, and not DFT (106 atoms): 54 s on one shared H100.", "relaxations with a learned potential, and not DFT, 2 runs (106 to 116 atoms): 1 to 2 s each on one shared H100.", "rev-vdW-DF2 relaxation of a slab in our DFT code, 6 runs (106 to 116 atoms): 80 to 467 s each on 16 vCPUs (AMD EPYC, Intel Xeon).", "rev-vdW-DF2 single point on a slab in our DFT code, with a search for lower electronic states, 4 runs (106 to 116 atoms): 76 to 664 s each on 16 vCPUs (AMD EPYC, Intel Xeon).", "a search for a fragment's poses with the learned potential PET-MAD (100 atoms): 498 s on 16 vCPUs (AMD EPYC).", "a search for a fragment's poses among spectators with the learned potential PET-MAD (116 atoms): 321 s on 16 vCPUs (AMD EPYC).", "r²SCAN+rVV10 single point on a slab in our DFT code, with a search for lower electronic states, 2 runs (106 to 116 atoms): 193 to 515 s each on 16 vCPUs (AMD EPYC, Intel Xeon).", "optB88-vdW single point on a slab in our DFT code, with a search for lower electronic states, 2 runs (106 to 116 atoms): 52 to 92 s each on 16 vCPUs (AMD EPYC, Intel Xeon).", "RPBE single point on a slab in our DFT code, with a search for lower electronic states, 2 runs (106 to 116 atoms): 72 to 94 s each on 16 vCPUs (AMD EPYC, Intel Xeon).", "rev-vdW-DF2 force constants of an adsorbate by finite differences in our DFT code, 2 runs (116 atoms): 429 to 685 s each on 16 vCPUs (AMD EPYC, Intel Xeon)."]}